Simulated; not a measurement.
{"step": "CoH(PF3)4* → Co(PF3)4* + H*", "covered_by": "Cl*, 8 in the cell, or 5.4 a nm²", "face": "CoSi₂(111)", "about": "Part of a network of reactions for the thermal atomic layer deposition of CoSi2 on itself. The slab was cut from the crystal at rev-vdW-DF2's lattice (a = 5.349 Å), and is 10.7 Å thick, with its lowest 50% of atoms held and Si outermost. In rev-vdW-DF2 it had the lowest surface energy of 18 endings of 9 low-index faces that aren't polar, each in its smallest cell, at chemical potentials midway between those of the film's equilibria with its two neighbouring solids. In rev-vdW-DF2's tests of this slab with Cl, CO and an adatom, a finer k-mesh than the energies' moved an energy of adsorption by up to 0.02 eV (1.6%), a wider cell (where the site was the same) by 0.01 eV (1.2%), and more held layers by 0.09 eV (7.5%), where the percentages are of those energies' mean size.", "method": "Plane-wave PAW DFT in our DFT code. rev-vdW-DF2 made the structures and vibrations, from starts that learned potentials proposed, and r²SCAN+rVV10, optB88-vdW and RPBE are single points on those structures. optB88-vdW is close kin to rev-vdW-DF2, so their agreement shows little. RPBE has no dispersion, so it binds large fragments too weakly, to the slab and to each other. A star marks what is adsorbed. Energies are electronic, with no zero-point energy unless they say so. PET-MAD ran with D3 dispersion. The slab is Co48Si96, with its lowest 72 atoms held, in a cell of 1.49 nm² by 32.5 Å, with a dipole correction. Its k-mesh is 2×2 shifted for structures and 3×3 shifted for energies, which are extrapolated from a Gaussian smearing of 0.2 eV. Each energy had a search for lower electronic states. rev-vdW-DF2's also tested for a magnet, and the other methods have spin only where it found one. In a bond or a structure the slab's atoms are marked (s) and the layer's (l), and z is from the slab's highest atom under the layer alone. Atoms count as bonded within 1.22 times the sum of their covalent radii plus 0.1 Å, and hollows of different stacking aren't told apart. Wavenumbers are with the slab held still, so by the reduced mass the stretch of a bond to one of its atoms is too low, by up to about half where that atom is much the lighter. The layer is held still too, so the stretch of a heavy atom's bond to one of its light atoms can be several times too low. The layer's copies are spectators, and whatever the equation names is added to them. Every structure has that same count, which stay whole on the slab but are arranged anew, and its energy is taken against the layer alone, as its own search arranged it, which needn't be the lowest way. What is added can squeeze the spectators into the rest of a small cell, which can cost more than on a wide face at this coverage. Only a metal atom that is added, bare or in a complex, may bond to spectators, and not if one of its ligands is their like. Any other bond to one counts as another species, and so as another step. Whether such a layer would form, or last at a process's temperature, isn't tested here. Each reactant and product is at its lowest found, in a cell of its own with the whole layer. But CoH(PF3)4* was sought by landing the free molecule, so a lower form may lie behind a barrier. A path may pass through such a form, and the values still count from the given one.", "the_layer_alone_in_rev-vdW-DF2": {"copies_by_their_bonds": {"Cl to 1 Co and 1 Si": 7, "Cl to 1 Si": 1}}, "search": "The learned potential PET-MAD began 18 scans and 40 guesses with the bonds half made, tried tops in 64 further arrangements of the spectators, and refined the lowest. DFT tried 4 of its lowest paths, and a lower one may exist. Moves between sites, of the spectators too, are taken to be faster than the step.", "known_errors": ["Against 15 barriers of small molecules on Ru, Rh, Ir and NiAl, derived from measurements (three are those of functionals that match molecular beams, one of them RPBE), the mean absolute error was 0.41 eV (46% of the mean size) in rev-vdW-DF2, 0.50 (55%) in r²SCAN+rVV10, 0.35 (39%) in optB88-vdW and 0.16 (18%) in RPBE. On average rev-vdW-DF2 put the 7 from the gas 0.56 eV (77%) too low, the 5 splittings on the surface 0.29 eV (31%) too low and the 3 recombinations 0.28 eV (22%) too high. In rev-vdW-DF2, 29 differences between them of over 0.2 eV (0.87 on average) were 58% off, and 86% had the right sign. So rev-vdW-DF2 missed our pass mark (0.2 eV and 25%, with differences under 50% off and 85% right in sign). RPBE met it. Trends between faces are barely tested. No measured case had a halogen, a precursor or a large ligand, or was on Mo or a silicide.", "In all 26 whole reactions that were checked against tabulated enthalpies (of metal halides, carbonyls and RuO₄), all four methods put the way from the gaseous precursor to the film too far uphill, by a mean 1.6 to 1.9 eV a molecule (47% to 57% of the mean size). Their spread doesn't show this error, and how it's shared among the steps is unknown.", "That check is of clean faces. Among spectators only two values were checked, water's binding among O on Ru and CO's barrier to burning among O on Rh (with 0.44 of a layer, against the measured 0.5), and the mean absolute error was 0.18 eV (20% of the mean size) in rev-vdW-DF2, 0.33 (37%) in r²SCAN+rVV10, 0.18 (21%) in optB88-vdW and 0.27 (30%) in RPBE. These are too few for a pass.", "A lower arrangement may exist. A fragment that is no step's reactant has seldom had such a start.", "Of 161 random states and tops on covered faces, a search twice as long from another seed found one lower by over 0.1 eV for 29 (18%), by 1.12 eV at most, and only a higher one for 25. It found one for 1 of the 2 that had none.", "In 14 random cases with no spin in the narrower cells, VASP's r²SCAN+rVV10 gave the saddles' heights over their two ends within 0.008 eV of this program's on average (1.0% of their mean size), and 0.04 eV at worst."], "outcome": "On the lowest proposed path DFT couldn't converge this step's saddle, so the barrier is only an estimate, which may be too high or too low. The top is no stationary point: DFT relaxed it with its reacting coordinates held where PET-MAD's path was highest, and with springs on any other bond within the adsorbate that was about to part. Its distances from the slab were held too, as a first relaxation slid away from that point or was otherwise unsound. ", "top_above_the_reactants_eV": {"clean": {"rev-vdW-DF2": 0.88, "r²SCAN+rVV10": 0.97, "optB88-vdW": 0.88, "RPBE": 1.32}}, "top_above_the_free_molecule_eV": {"clean": {"rev-vdW-DF2": 0.33, "r²SCAN+rVV10": 0.36, "optB88-vdW": 0.13, "RPBE": 1.59}}, "in_rev-vdW-DF2": {"apart": {"CoH(PF3)4*": "it lies clear of the slab"}, "at_the_top": {"bonds_to_the_slab_Å": {"H18–Si(s)": [1.68]}, "own_bonds_Å": {"Co1–P3": 2.06, "F2–P3": 1.59, "P3–F4": 1.58, "P3–F5": 1.58, "Co1–P7": 2.06, "F6–P7": 1.57, "P7–F8": 1.58, "P7–F9": 1.58, "Co1–P11": 2.06, "F10–P11": 1.59, "P11–F12": 1.59, "P11–F13": 1.58, "Co1–P15": 2.05, "F14–P15": 1.59, "P15–F16": 1.58, "P15–F17": 1.58}, "bader_charge_e": -0.67, "bader_charges_e": {"Co1": -0.01, "F2": -0.81, "P3": 2.31, "F4": -0.79, "F5": -0.82, "F6": -0.79, "P7": 2.4, "F8": -0.79, "F9": -0.79, "F10": -0.81, "P11": 2.31, "F12": -0.81, "F13": -0.79, "F14": -0.81, "P15": 2.31, "F16": -0.79, "F17": -0.81}, "work_function_eV": {"the_layer_alone": 5.09, "with_it": 5.69}, "to_the_nearest_spectators_Å": ["F17–Cl(l) 2.95", "F5–Cl(l) 2.98", "F17–Cl(l) 3.12"], "structure_Å": "Co1 0.00 0.00 3.88; F2 3.02 -0.30 2.94; P3 1.74 -1.04 3.51; F4 2.46 -1.84 4.67; F5 1.71 -2.23 2.46; F6 -0.09 -1.45 6.67; P7 0.01 -0.06 5.94; F8 1.25 0.52 6.73; F9 -1.13 0.69 6.73; F10 -2.91 -0.15 2.66; P11 -1.82 -0.91 3.53; F12 -1.93 -2.33 2.82; F13 -2.76 -1.25 4.75; F14 1.04 2.70 2.59; P15 0.02 2.04 3.62; F16 0.32 3.03 4.81; F17 -1.31 2.74 3.11; H18 -0.03 0.17 1.76; Si(s) -0.05 0.31 0.08; Cl(l) -0.63 5.16 1.56; Cl(l) 2.98 -4.90 2.09; Cl(l) -3.99 3.20 1.59"}}, "notes": ["In RPBE the reactant lies above the free molecule at this structure, so barriers and rates from that state mean little there."], "run_times": ["a search for a fragment's layers with the learned potential PET-MAD (168 atoms): 7,749 s on 16 vCPUs (AMD EPYC).", "anneals by molecular dynamics, and relaxations with a learned potential, and not DFT (152 atoms): 114 s on one shared H100.", "relaxations with a learned potential, and not DFT (152 atoms): 2 s on one shared H100.", "rev-vdW-DF2 relaxation of a slab in our DFT code, 4 runs (152 atoms): 108 to 217 s each on 16 vCPUs (AMD EPYC, Intel Xeon).", "rev-vdW-DF2 single point on a slab in our DFT code, with a search for lower electronic states, 3 runs (152 atoms): 64 to 1,199 s each on 16 vCPUs (AMD EPYC, Intel Xeon).", "a search for a fragment's poses with the learned potential PET-MAD (162 atoms): 2,260 s on 16 vCPUs (Intel Xeon).", "a search for a step's saddles with the learned potential PET-MAD, 2 runs (162 to 170 atoms): 1,565 to 1,853 s each on 16 vCPUs (AMD EPYC).", "a search for a fragment's poses among spectators with the learned potential PET-MAD (170 atoms): 946 s on 16 vCPUs (AMD EPYC).", "rev-vdW-DF2 search for a saddle and its ends in our DFT code, with the learned potential PET-MAD choosing the steps, 2 runs (170 atoms): 2,975 to 4,948 s each on 16 vCPUs (AMD EPYC, Intel Xeon).", "r²SCAN+rVV10 single point on a slab in our DFT code, with a search for lower electronic states, 2 runs (152 to 170 atoms): 418 to 422 s each on 16 vCPUs (AMD EPYC).", "optB88-vdW single point on a slab in our DFT code, with a search for lower electronic states, 2 runs (152 to 170 atoms): 128 to 136 s each on 16 vCPUs (AMD EPYC).", "RPBE single point on a slab in our DFT code, with a search for lower electronic states, 2 runs (152 to 170 atoms): 98 to 111 s each on 16 vCPUs (AMD EPYC).", "rev-vdW-DF2 relaxation of a held top in our DFT code, with the learned potential PET-MAD choosing the steps (170 atoms): 144 s on 16 vCPUs (AMD EPYC).", "a run of our DFT code that needed more memory (170 atoms): 342 s on 16 vCPUs (AMD EPYC).", "rev-vdW-DF2 single point on a slab in our DFT code, with a search for lower electronic states (170 atoms): 452 s on 32 vCPUs (AMD EPYC).", "rev-vdW-DF2 force constants of an adsorbate by finite differences in our DFT code, 3 runs (170 atoms): 1,164 to 2,366 s each on 16 vCPUs (AMD EPYC, Intel Xeon)."]}